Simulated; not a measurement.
{"formula": "CdZn2Te3", "space_group": "Cc", "property": "point defect", "of": {"defect": "Li on Zn's site", "site": ["Zn", "4a", 0.0008, 0.2542, 0.5026]}, "method": {"name": "HSE06 supercell at one k-point, with the atoms held where r²SCAN+rVV10 left them after a search in PBEsol, and corrected for its size", "program": "VASP 6.6.1, with our DFT code for the band gap and the permittivities, and pydefect 0.10.1 for the correction"}, "notes": ["Only the nearest neighbours are listed, so longer bonds may be left out.", "A shallow level's depth isn't the hybrid's own, since the model takes its mass and permittivity from the study in r²SCAN.", "The remaining notes are on the crystal's structure and ground state.", "The gap in r²SCAN+rVV10 is typically 20 to 30% too narrow, by our tests.", "With spin–orbit coupling a gap in r²SCAN+rVV10 is usually too narrow, so it needn't be nearer the real one than the gap without."], "caution": "Some of these results are doubtful; see the notes after them.", "values": {"host_band_gap_eV": 2.01, "stable_charges": [0, -1], "transition_levels": [{"charges": "0/-1", "above_valence_band_eV": 0.06, "below_conduction_band_eV": 1.96, "kind": "shallow acceptor"}]}, "structure": {"cell": {"a": 7.614, "b": 13.23, "c": 7.596, "beta": 109.18}, "sites": [["Cd", "4a", 0, 0.086, 0], ["Zn", "4a", 0.0006, 0.4169, 0.0019], ["Zn", "4a", 0.0008, 0.2542, 0.5026], ["Te", "4a", 0.1092, 0.4183, 0.3699], ["Te", "4a", 0.133, 0.2598, 0.8716], ["Te", "4a", 0.1357, 0.0927, 0.3904]], "relaxed_in": "r²SCAN+rVV10", "starting_structure": "a calculated one from the Alexandria database"}, "ground_state": {"method": "r²SCAN+rVV10", "program": "our DFT code", "energy_above_hull_meV_per_atom": 5, "magnetic_order": "none"}, "notes_on_the_results": {"notes": ["Charges from +1 to −1 were calculated, in a supercell of 48 atoms whose images lie 11.6 Å apart. There, at one mean-value k-point, away from Γ, VASP relaxed eight defect structures with PBEsol, and then, with r²SCAN+rVV10, the best at each charge that the defect held. A relaxation stops, often at its first step in the second functional, once it is predicted to gain under 4 meV more in the first or 8 meV in the second, and that gain is counted. One that runs out of steps may have up to 50 meV left. The size correction (after Kumagai and Oba) uses a static permittivity of 10.4 to 10.5 by axis. Of two sites it is on the one that is lowest at a charge of −1, by 0.03 eV in PBEsol. Its other charges were started only there, and on another site its levels may differ.", "VASP then ran HSE06 on two of the defect's structures and on the perfect cell, with the atoms held. Those are the states that were stable in r²SCAN or might become so, and the hybrid hasn't tested any other charge. The valence-band top is the perfect cell's highest level, moved by r²SCAN's step from its k-point to the true top, and the gap of 2.0 eV is HSE06's by our DFT code. These values leave out spin–orbit coupling, which narrows the ground state's gap by 0.27 eV.", "As the Fermi level rises through the gap, the defect's charge goes from 0 to −1. (0/−1) is shallow: no deeper state of its hole was found, and a hydrogen-like model with a calculated band mass of 0.45 free-electron masses binds it by roughly 0.056 eV. No positive state was found to be stable in the gap.", "Counting from the valence-band top, the study from r²SCAN+rVV10's energies, in the same gap, has (0/−1) shallow, about 0.056 eV from the valence-band top by a hydrogen-like model.", "At a charge of −1, it has 4 Te at 2.67 Å, where Zn had 4 Te at 2.64 Å.", "In HSE06 some of the charge is in a band at a charge of 0, so that state is left out.", "These further numbers aren't settled. A state at a charge of 0 isn't counted, since some of the charge is in a band. If it is counted, then by HSE06's own states, at 0 and −1, (0/−1) lies 0.20 eV above the valence-band top. The energy of so spread a hole depends on the cell. At its one k-point, the perfect crystal's highest filled level lies 0.08 eV below the valence-band top, and the hole gains up to 0.09 eV by exchange with itself."], "on_the_method": {"known_error": "Only two deep acceptors' levels were checked, which were 0.06 and 0.13 eV deeper than measured."}}, "run_times": {"this_property": ["Our DFT code, r²SCAN single point, 2 runs (12 atoms): 14 s (3×3×3 k-mesh) and 1.9 min (5×5×5 k-mesh) on 4 vCPUs.", "Our DFT code, r²SCAN single point with band energies (12 atoms, 3×3×3 k-mesh, bands at 72 k-points): 14 s on 16 vCPUs (AMD EPYC).", "Our DFT code, r²SCAN single point with band energies (12 atoms, 3×3×3 k-mesh, bands at 5 k-points): 17 s on 4 vCPUs (Intel Xeon Platinum 8488C).", "Our DFT code, HSE06 single point (12 atoms, 3×3×3 k-mesh): 80 s on 16 vCPUs (Intel Xeon).", "Our DFT code, r²SCAN single point with band energies (12 atoms, 4×4×4 k-mesh, bands at 4 k-points): 27 s on 4 vCPUs (Intel Xeon Platinum 8488C).", "Our DFT code, r²SCAN DFPT Γ-point phonons, permittivity and Born charges with their ground state (12 atoms, 36 k-points, 135-point k-mesh for the density and further k-points of its own for the field's response): 2.5 min on 16 vCPUs (AMD EPYC).", "pydefect, finite-size charge corrections, 8 runs: 2 to 3 s each on 4 vCPUs (AMD EPYC), summing to 18 s.", "Its runs, timed or not, include those on the perfect crystal, and the semilocal search for the defect's structures."]}}